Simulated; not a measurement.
{"formula": "ZrGe", "space_group": "Cmcm", "property": "electric field gradients and quadrupole couplings", "method": {"name": "r²SCAN", "program": "dft", "known_error": "In our tests on 74 crystals, 83 quadrupole couplings of various elements lay typically 10% from the measured ones, and within 25% four times in five, though small ones can be far off."}, "notes": ["The gradients are for atoms at rest. Vzz is the tensor's principal value of largest size. A coupling is the size of eQVzz/h, for the isotope's tabulated quadrupole moment Q (Stone, IAEA, INDC(NDS)-0833, 2021)."], "caution": "Some of these results are doubtful; see the notes after them.", "structure": {"cell": {"a": 3.826, "b": 10.145, "c": 3.867}, "sites": [["Zr", "4c", 0, 0.1425, 0.25], ["Ge", "4c", 0, 0.4122, 0.25]], "relaxed_in": "r²SCAN", "starting_structure": "a calculated one from the Alexandria database"}, "values": {"sites": {"Zr": {"Vzz_1e21_V_per_m2": -1.4, "asymmetry": 0.41, "isotope": "91Zr", "quadrupole_coupling_size_MHz": 5.95, "highest_NQR_line_MHz": 1.73}, "Ge": {"Vzz_1e21_V_per_m2": -6.83, "asymmetry": 0.37, "Vzz_axis": "along a", "isotope": "73Ge", "quadrupole_coupling_size_MHz": 32.4, "highest_NQR_line_MHz": 5.33}}}, "ground_state": {"method": "r²SCAN", "program": "dft", "energy_above_hull_meV_per_atom": 12, "magnetic_order": "none"}, "notes_on_the_results": {"notes": ["By Löwdin's projections, Ge's p orbital along the axis of Vzz holds 1.10 electrons, and the two across it 0.96 each on average. These counts move charge from anions to cations, so they compare only between sites with like neighbours, and to about 0.03 electron. In our tests an imbalance of under 0.2 electron followed the gradient poorly.", "At Zr, a coarser mesh of k-points may change the gradient by up to a quarter, or by 0.04 × 10²¹ V/m² where it is small.", "The remaining notes are on the crystal's structure and ground state.", "The crystal lies 12 meV per atom above another structure of this formula, one from the Materials Project in space group Pnma."]}, "run_times": {"this_property": ["r²SCAN single point with electric field gradients, 2 runs (4 atoms): 12 s (5,400 k-points) and 23 s (13,440 k-points) on 16 vCPUs (AMD EPYC).", "r²SCAN single point (4 atoms, 2,880 k-points): 27 s on 4 vCPUs (AMD EPYC).", "Together these used 11 vCPU-minutes."]}}